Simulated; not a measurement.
{"formula": "Tl2PbP2O7", "space_group": "R32", "property": "band gap", "method": {"name": "HSE06, without phonons or spin–orbit coupling, but for the values that name the coupling", "program": "dft", "known_error": "In our tests on 56 compounds of Tl, Pb or Bi, HSE06 without spin–orbit coupling missed the measured gap by 0.5 eV on average, and was usually too wide."}, "notes": ["HSE06's band edges were sought on its k-mesh, at points where the ground state's bands lie at or near their edges, and where its own levels pointed to a narrower gap. So a place that symmetry doesn't fix is usually taken from those bands, and is only rough.", "The change that spin–orbit coupling makes to the gap is from HSE06 made self-consistent with it.", "In our tests on 16 gaps under 4 eV, HSE06 with the coupling was 0.2 eV narrower than measured on average, and it can be 1 eV narrower in an ionic crystal.", "Coordinates of k are in the reciprocal axes of the conventional cell."], "values": {"band_gap_eV": 3.59, "gap_type": "indirect", "valence_top_at": "zone-boundary point k = (0, 0, 1.5)", "conduction_bottom_at": "near k = (0.32, 0.32, 0)", "least_direct_gap_eV": 4.62, "least_direct_gap_at": "near k = (0, 0.12, 1.32)", "band_gap_with_spin_orbit_eV": 3.37, "least_direct_gap_with_spin_orbit_eV": 4.04}, "structure": {"cell": {"a": 5.725, "c": 21.507}, "sites": [["Tl", "6c", 0, 0, 0.2005], ["Pb", "3a", 0, 0, 0], ["P", "6c", 0, 0, 0.4248], ["O", "3b", 0, 0, 0.5], ["O", "18f", 0.0442, 0.2763, 0.5933]], "relaxed_in": "r²SCAN", "starting_structure": "a calculated one from the Alexandria database"}, "ground_state": {"method": "r²SCAN", "program": "dft", "energy_above_hull_meV_per_atom": 49, "band_gap_eV": 2.99, "band_gap_with_spin_orbit_eV": 2.76, "magnetic_order": "none"}, "run_times": {"this_property": ["HSE06 single point with band energies, 2 runs (12 atoms): 24 s (25 k-points, bands at 3 k-points) and 57 s (4×4×4 k-mesh, bands at 2 k-points) on 16 vCPUs (Intel Xeon).", "HSE06+SOC single point with band energies (12 atoms, 25 k-points, bands at 3 k-points): 3.3 min on 16 vCPUs (Intel Xeon).", "Together these used 74 vCPU-minutes."]}}